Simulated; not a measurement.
{"formula": "AlTe", "space_group": "P-3m1", "property": "refractive index and optical absorption", "method": {"name": "r²SCAN+rVV10 by independent particles, moved to HSE06's gap, without excitons, local fields, phonons or spin–orbit coupling", "program": "dft", "known_error": "In our tests on 54 crystals with direct gaps over 1.2 eV, it missed the refractive index measured below the gap by 3% on average, while Abbe numbers were about a quarter too high, and absorption near the edge was often only half the measured."}, "notes": ["Local fields would lower the index and the absorption most for light polarised perpendicular to its layers. In our tests on four layered semiconductors, that index less the one within the layers was 0.2 to 0.6 too high, so a large birefringence may be half the real one, and a small one many times too small or of the wrong sign. If p, d or f levels of Te form a band edge, spin–orbit coupling mixes them, which can shrink the spread between polarisations.", "The onsets share the error of HSE06's gap. In our tests on 150 semiconductors to which it gave 1 to 4 eV, HSE06 missed the measured gap by 0.3 eV on average, and was up to about 1 eV too narrow in ionic ones.", "The remaining notes are on the crystal's structure and ground state.", "Without spin–orbit coupling, a narrow gap in r²SCAN+rVV10 of a compound of Sb, Te, Hg or Tl can be too wide as well as too narrow."], "caution": "Some of these results are doubtful; see the notes after them.", "structure": {"cell": {"a": 4.101, "c": 8.633}, "sites": [["Al", "2c", 0, 0, 0.1476], ["Te", "2d", "1/3", "2/3", 0.2928]], "relaxed_in": "r²SCAN+rVV10", "starting_structure": "a calculated one from the Alexandria database"}, "values": {"refractive_index_at_long_wavelengths": 2.73, "electronic_permittivity": 7.44, "refractive_index_at_589_nm": 3.03, "refractive_index_at_589_nm_by_polarisation": {"across c": 3.06, "along c": 2.95}, "birefringence_at_long_wavelengths": 0.154, "birefringence_at_589_nm": 0.116, "abbe_number": null, "onset_of_direct_absorption_at_1_per_μm_eV": 2.53, "onset_above_band_gap_eV": 1.02, "onset_of_direct_absorption_at_10_per_μm_eV": 3.17, "direct_absorption_at_589_nm_per_μm": 0, "efficiency_of_an_ideal_solar_cell_0.5_μm_thick_by_direct_absorption_percent": 7.8}, "ground_state": {"method": "r²SCAN+rVV10", "program": "dft", "energy_above_hull_meV_per_atom": 6, "magnetic_order": "none"}, "notes_on_the_results": {"notes": ["Every transition is moved up by 0.25 eV, which makes the least direct gap 2.18 eV, as in HSE06. The band gap in HSE06 is 1.51 eV, and without phonons nothing is absorbed between the two.", "The transition across r²SCAN+rVV10's least direct gap, at A, is allowed: its Kane energy 2|p|²/m is 1.72 eV, as a mean over polarisations (0.00 across c and 5.2 along c).", "Direct absorption that is under 1 per μm, but can still matter in a thick piece, begins at the least direct gap of 2.18 eV.", "Some polarisation reaches 1 per μm at 2.33 eV, and at 2.56 eV all of them do, a spread of 0.23 eV. By axis, it is first reached at 2.56 eV across c and 2.33 eV along c.", "Up to 9 eV, the mean ε₂, smoothed by 0.1 eV, has a peak of 24 at 4.9 eV.", "The mean index rises by 0.3743 from 656 to 486 nm, for an Abbe number of 5.4, which doesn't count, since the crystal absorbs at or near those wavelengths.", "Sunlight (AM1.5G) offers 28.8 mA/cm² above the band gap of 1.51 eV, of which a film 500 nm thick on a mirror, with no reflection at its front, absorbs 7.2 by direct transitions. With only the radiative loss of a perfect absorber with that gap, a film's efficiency would be 7.8%. With so indirect a gap a real film also absorbs with a phonon's help, as silicon does, and could be far more efficient.", "Spin–orbit coupling, which is left out, narrows the least direct gap by 0.07 eV, and may move the onsets by as much.", "The remaining notes are on the crystal's structure and ground state.", "The crystal's relaxation began in space group C2/m with 4 atoms in the primitive cell, and ended within 0.03 Å of the higher symmetry of space group P-3m1."]}, "run_times": {"this_property": ["HSE06 single point with band energies (4 atoms, 144 k-points, bands at 6 k-points): 12 s on 16 vCPUs (AMD EPYC).", "r²SCAN+rVV10 single point with independent-particle optics, 2 runs (4 atoms, 128 k-points): 9 s (1 k-point for the optics, 9 empty bands) and 75 s (23 empty bands, k·p interpolation between the k-points) on 4 vCPUs (AMD EPYC).", "Together these used 8.8 vCPU-minutes."]}}